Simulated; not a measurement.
{"formula": "BaCoAl4", "space_group": "Pmma", "property": "Bader charges", "method": {"name": "r²SCAN, with Bader's analysis of the density", "program": "our DFT code", "known_error": "In our tests on over 100 crystals, our DFT code's and VASP's mean charges of an element differed by 0.01 e in the median, and by about 0.3 e at most, in perchlorates, where our DFT code's match a calculation with all the electrons."}, "notes": ["Sites are numbered by element in the order of the structure's list, and are given only where an element's atoms differ by 0.05 e or more.", "A Bader charge is not an oxidation state: in a salt it's usually smaller, and in an alloy it also counts how the atoms share the space.", "Our own script averages the atoms' charges, and gives any maximum of the density on a bond between two like atoms of a non-metal or metalloid to those atoms.", "Electrons between the atoms, as in an electride, count as an atom's unless the density has a maximum there.", "The remaining notes are on the crystal's structure and ground state.", "r²SCAN puts the magnetic metals Cr, Fe and Co too low in energy beside many of their compounds, so one that has been made can seem unstable, most of all where that element is among its competing phases."], "values": {"mean_charges_e": {"Ba": 1.11, "Co": -4.22, "Al": 0.78}, "charges_of_unlike_sites_e": {"Al1": 1.48, "Al2": 0.56, "Al3": 0.53}, "mean_basin_volumes_Å3": {"Ba": 28.2, "Co": 32.3, "Al": 15.7}}, "structure": {"cell": {"a": 7.827, "b": 4.002, "c": 7.868}, "sites": [["Ba", "2e", 0.25, 0, 0.4096], ["Co", "2e", 0.25, 0, 0.8476], ["Al", "2a", 0, 0, 0], ["Al", "2f", 0.25, 0.5, 0.0564], ["Al", "4j", 0.0775, 0.5, 0.7616]], "relaxed_in": "r²SCAN", "starting_structure": "a calculated one from the Alexandria database"}, "ground_state": {"method": "r²SCAN", "program": "our DFT code", "energy_above_hull_meV_per_atom": 60, "magnetic_order": "none"}, "run_times": {"this_property": ["Our DFT code, r²SCAN single point with Bader charges (12 atoms, 350 k-points): 57 s on 4 vCPUs (AMD EPYC)."]}}